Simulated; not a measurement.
{"formula": "MnHfSnO6", "space_group": "P4_2nm", "property": "electric field gradients and quadrupole couplings", "method": {"name": "r²SCAN+U (U = 1.7 eV on Mn)", "program": "dft", "known_error": "In our tests on 74 crystals, none a known magnet or with a U, 83 quadrupole couplings lay typically 10% from the measured ones, but small ones can be far off, and in four salts with nearly degenerate d orbitals Fe's Mössbauer splittings were mostly 1.6 to 3 times too large."}, "notes": ["The gradients are for atoms at rest. Vzz is the tensor's principal value of largest size. A coupling is the size of eQVzz/h, for the isotope's tabulated quadrupole moment Q (Stone, IAEA, INDC(NDS)-0833, 2021). A site's number counts its element's sites in the structure's order.", "Spin–orbit coupling is left out, which can move the gradients at and beside Hf and Sn. In our tests it moved some heavy elements' by next to nothing, and Bi's in Bi₂Se₃ by over half.", "The gradients are those of the magnetic state, whose order, uneven filling of the orbitals or slight distortion can give a site a gradient or an asymmetry that the structure's symmetry forbids. Where it makes a site's atoms differ, the largest is given. An NQR line leaves out the hyperfine field of that order, which would split it.", "The remaining notes are on the crystal's structure and ground state.", "In our tests on oxides, the gap in r²SCAN with a U missed measured ones by 0.5 eV on average, and was about as often too wide as too narrow.", "r²SCAN+U can choose the wrong magnetic order, or give one to a crystal that really has none."], "caution": "Some of these results are doubtful; see the notes after them.", "values": {"sites": {"Mn": {"Vzz_1e21_V_per_m2": 0.68, "asymmetry": 0.45, "Vzz_axis": "at right angles to c", "isotope": "55Mn", "quadrupole_coupling_size_MHz": 5.4, "highest_NQR_line_MHz": 1.56}, "Hf": {"Vzz_1e21_V_per_m2": 15.9, "asymmetry": 0.56, "isotope": "177Hf", "quadrupole_coupling_size_MHz": 1299, "highest_NQR_line_MHz": 269}, "Sn": {"Vzz_1e21_V_per_m2": 4.39, "asymmetry": 0.97}, "O1": {"Vzz_1e21_V_per_m2": 8.75, "asymmetry": 0.7, "isotope": "17O", "quadrupole_coupling_size_MHz": 5.42, "highest_NQR_line_MHz": 1.51}, "O2": {"Vzz_1e21_V_per_m2": -7.76, "asymmetry": 0.89, "isotope": "17O", "quadrupole_coupling_size_MHz": 4.8, "highest_NQR_line_MHz": 1.29}, "O3": {"Vzz_1e21_V_per_m2": 9.51, "asymmetry": 0.83, "isotope": "17O", "quadrupole_coupling_size_MHz": 5.89, "highest_NQR_line_MHz": 1.6}}}, "structure": {"cell": {"a": 4.677, "c": 9.297}, "sites": [["Mn", "2a", 0, 0, 0], ["Hf", "2a", 0, 0, 0.3328], ["Sn", "2a", 0, 0, 0.6656], ["O", "4c", 0.1894, 0.1894, 0.1562], ["O", "4c", 0.1868, 0.1868, 0.8428], ["O", "4c", 0.2096, 0.2096, 0.4996]], "relaxed_in": "r²SCAN+U (U = 1.7 eV on Mn)", "starting_structure": "a calculated one from the Alexandria database"}, "ground_state": {"method": "r²SCAN+U", "program": "dft", "energy_above_hull_meV_per_atom": 72, "magnetic_order": "antiferromagnetic"}, "notes_on_the_results": {"notes": ["By Löwdin's projections, Mn's d orbitals hold 4.90 electrons, and dxy + dx²−y² − (dxz + dyz)/2 − dz² is −0.02, with z along the axis of Vzz. These counts move charge from anions to cations, so they compare only between sites with like neighbours, and to about 0.03 electron. A positive imbalance makes Vzz more positive, but uneven p orbitals, which aren't counted, often outweigh it.", "Where the asymmetry is near 1, Vzz's sign and axis say little."]}, "run_times": {"this_property": ["r²SCAN+U single point with electric field gradients (36 atoms, 100 k-points, spin-polarised): 36 s on 16 vCPUs (AMD EPYC).", "r²SCAN+U single point (36 atoms, 100 k-points, spin-polarised): 43 s on 16 vCPUs (AMD EPYC).", "Together these used 21 vCPU-minutes."]}}